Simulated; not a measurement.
{"formula": "Bi6Ti3TeO18", "space_group": "P1", "property": "point defect", "of": {"defect": "Sn on Bi's site", "site": ["Bi", "1a", 0, 0, 0]}, "method": {"name": "HSE06 supercell at one k-point, with the atoms held where r²SCAN left them after a search in PBEsol, and corrected for its size", "program": "VASP 6.6.1, with our DFT code for the band gap and the permittivities, and pydefect 0.10.1 for the correction"}, "notes": ["Charges from +1 to −1 were calculated, in a supercell of 112 atoms whose images lie 10.8 Å apart. There, at one mean-value k-point, away from Γ, VASP relaxed ten defect structures with PBEsol, and then, with r²SCAN, the best at each charge that the defect held. A relaxation stops, often at its first step in the second functional, once it is predicted to gain under 4 meV more in the first or 8 meV in the second, and that gain is counted. One that runs out of steps may have up to 50 meV left. The size correction (after Kumagai and Oba) uses a static permittivity of 50 to 73 by axis. Of three sites it is on the one that is lowest at a charge of −1, by 0.17 and 0.23 eV in PBEsol. Its other charges were started only there, and on another site its levels may differ. Of the six sites that Bi has, only three were calculated.", "Only the nearest neighbours are listed, so longer bonds may be left out.", "In such a compound of Bi and Ti, HSE06's gap may be too wide as well as too narrow, and the levels' depths err with it."], "structure": {"cell": {"a": 5.355, "b": 5.39, "c": 13.001, "alpha": 90.06, "beta": 101.88, "gamma": 90.17}, "sites": [["Bi", "1a", 0, 0, 0], ["Bi", "1a", 0.069, 0.4882, 0.2043], ["Bi", "1a", 0.2771, 0.4822, 0.6084], ["Bi", "1a", 0.4698, 0.5054, 0.0008], ["Bi", "1a", 0.6044, -0.0001, 0.2019], ["Bi", "1a", 0.7654, 0.0079, 0.6141], ["Ti", "1a", 0.1909, 0.0474, 0.4177], ["Ti", "1a", 0.3586, 0.0377, 0.7761], ["Ti", "1a", 0.8703, 0.5439, 0.7802], ["Te", "1a", 0.6909, 0.5577, 0.4242], ["O", "1a", 0.0495, 0.0741, 0.2794], ["O", "1a", 0.0679, 0.281, 0.7287], ["O", "1a", 0.1135, 0.7778, 0.7322], ["O", "1a", 0.2752, 0.2644, 0.098], ["O", "1a", 0.287, 0.7645, 0.0971], ["O", "1a", 0.3372, 0.0809, 0.5824], ["O", "1a", 0.3895, 0.3635, 0.4119], ["O", "1a", 0.3886, 0.0427, 0.9122], ["O", "1a", 0.4837, 0.8557, 0.4077], ["O", "1a", 0.5686, 0.3401, 0.7514], ["O", "1a", 0.6441, 0.84, 0.7543], ["O", "1a", 0.6802, 0.5479, 0.2782], ["O", "1a", 0.6973, 0.5858, 0.5755], ["O", "1a", 0.7744, 0.2676, 0.0978], ["O", "1a", 0.7858, 0.7655, 0.0991], ["O", "1a", 0.9228, 0.287, 0.4628], ["O", "1a", 0.9734, 0.5407, 0.9157], ["O", "1a", 0.9861, 0.7785, 0.452]], "relaxed_in": "r²SCAN", "starting_structure": "a guess, made by putting other elements into another crystal's structure, and relaxing or resizing it with learned potentials"}, "values": {"host_band_gap_eV": 3.75, "stable_charges": [1, -1], "transition_levels": [{"charges": "+1/-1", "above_valence_band_eV": 2.1, "below_conduction_band_eV": 1.64}]}, "ground_state": {"method": "r²SCAN", "program": "our DFT code", "energy_above_hull_meV_per_atom": 0, "magnetic_order": "none"}, "notes_on_the_results": {"notes": ["VASP then ran HSE06 on three of the defect's structures and on the perfect cell, with the atoms held. Those are the states that were stable in r²SCAN or might become so, and the hybrid hasn't tested any other charge. The valence-band top is the perfect cell's highest level, moved by r²SCAN's step from its k-point to the true top, and the gap of 3.7 eV is HSE06's by our DFT code. These values leave out spin–orbit coupling, which narrows the ground state's gap by 0.03 eV.", "As the Fermi level rises through the gap, the defect's charge goes from +1 to −1. (+1/−1) lies 2.10 eV above the valence-band top and 1.64 eV below the conduction-band bottom. It takes more than one electron at once (negative U), and there the charge 0 lies 0.24 eV higher.", "Counting from the valence-band top, the study from r²SCAN's energies, in the same gap, has (+1/−1) at 2.12 eV.", "At a charge of −1, it has 4 O at 2.23 to 2.36 Å, where Bi had 5 O at 2.19 to 2.58 Å (of which 1 O is now 2.84 Å away). At a charge of +1, it has 6 O at 2.03 to 2.20 Å, where Bi had 5 O at 2.19 to 2.58 Å, and lies 0.4 Å off the site.", "The remaining notes are on the crystal's structure and ground state.", "Without spin–orbit coupling, a wide gap in r²SCAN of an oxide of Bi is typically within about 10% of the measured edge of absorption."], "on_the_method": {"known_error": "Twenty donors' levels were 0.13 eV from measured ones on average, but the eight deeper than 0.1 eV were 0.3 off and the worst 1.2."}}, "run_times": {"this_property": ["Our DFT code, r²SCAN single point (28 atoms, 30 k-points): 14 s on 16 vCPUs (AMD EPYC).", "Our DFT code, HSE06 single point with band energies (28 atoms, 30 k-points, bands at 5 k-points): 8.2 min on 16 vCPUs (AMD EPYC).", "Our DFT code, r²SCAN single point with band energies (28 atoms, 60 k-points, bands at 4 k-points): 24 s on 16 vCPUs (AMD EPYC).", "Our DFT code, r²SCAN DFPT Γ-point phonons, permittivity and Born charges with their ground state (28 atoms, 40 k-points, further k-points of its own for the field's response): 3.9 min on 16 vCPUs (AMD EPYC).", "Our DFT code, r²SCAN DFPT Γ-point phonons with their ground state (28 atoms, 168 k-points): 23 min on 16 vCPUs (AMD EPYC).", "pydefect, finite-size charge corrections, 11 runs: 2 to 3 s each on 4 vCPUs, summing to 26 s.", "Its runs, timed or not, include those on the perfect crystal, and the semilocal search for the defect's structures."]}}